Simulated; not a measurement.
{"formula": "Sr3Mg7Zn4", "space_group": "C2/m", "property": "electric field gradients and quadrupole couplings", "method": {"name": "r²SCAN", "program": "dft", "known_error": "In our tests on 74 crystals, 83 quadrupole couplings of various elements lay typically 10% from the measured ones, and within 25% four times in five, though small ones can be far off."}, "notes": ["The gradients are for atoms at rest. Vzz is the tensor's principal value of largest size. A coupling is the size of eQVzz/h, for the isotope's tabulated quadrupole moment Q (Stone, IAEA, INDC(NDS)-0833, 2021). A site's number counts its element's sites in the structure's order."], "caution": "Some of these results are doubtful; see the notes after them.", "values": {"sites": {"Sr1": {"Vzz_1e21_V_per_m2": -2.22, "asymmetry": 0.71, "isotope": "87Sr", "quadrupole_coupling_size_MHz": 16.4, "highest_NQR_line_MHz": 2.61}, "Sr2": {"Vzz_1e21_V_per_m2": 3.94, "asymmetry": 0.39, "isotope": "87Sr", "quadrupole_coupling_size_MHz": 29.1, "highest_NQR_line_MHz": 4.78}, "Mg1": {"Vzz_1e21_V_per_m2": -0.82, "asymmetry": 0.09, "isotope": "25Mg", "quadrupole_coupling_size_MHz": 3.93, "highest_NQR_line_MHz": 1.18}, "Mg2": {"Vzz_1e21_V_per_m2": -0.71, "asymmetry": 0.43, "isotope": "25Mg", "quadrupole_coupling_size_MHz": 3.4, "highest_NQR_line_MHz": 0.985}, "Mg3": {"Vzz_1e21_V_per_m2": -0.52, "asymmetry": 0.37, "isotope": "25Mg", "quadrupole_coupling_size_MHz": 2.51, "highest_NQR_line_MHz": 0.733}, "Mg4": {"Vzz_1e21_V_per_m2": 0.91, "asymmetry": 0.89, "isotope": "25Mg", "quadrupole_coupling_size_MHz": 4.37, "highest_NQR_line_MHz": 1.18}, "Zn1": {"Vzz_1e21_V_per_m2": 3.98, "asymmetry": 0.65, "Vzz_axis": "at 72° to its shortest bond (to Mg)", "isotope": "67Zn", "quadrupole_coupling_size_MHz": 11.7, "highest_NQR_line_MHz": 3.29}, "Zn2": {"Vzz_1e21_V_per_m2": 2.09, "asymmetry": 0.76, "Vzz_axis": "towards a neighbouring Mg", "isotope": "67Zn", "quadrupole_coupling_size_MHz": 6.17, "highest_NQR_line_MHz": 1.7}}}, "structure": {"cell": {"a": 17.381, "b": 4.734, "c": 10.286, "beta": 123.69}, "sites": [["Sr", "2a", 0, 0, 0], ["Sr", "4i", 0.3038, 0, 0.2988], ["Mg", "2c", 0, 0, 0.5], ["Mg", "4i", 0.1564, 0, 0.4224], ["Mg", "4i", 0.321, 0, 0.9816], ["Mg", "4i", 0.4953, 0, 0.7035], ["Zn", "4i", 0.1191, 0, 0.8308], ["Zn", "4i", 0.3378, 0, 0.7171]], "relaxed_in": "r²SCAN", "starting_structure": "a calculated one from the Alexandria database"}, "ground_state": {"method": "r²SCAN", "program": "dft", "energy_above_hull_meV_per_atom": 24, "magnetic_order": "none"}, "notes_on_the_results": {"notes": ["At Sr1, Sr2, Mg1, Mg2, Mg3 and Mg4, a coarser mesh of k-points may change the gradient by up to a quarter, or by 0.04 × 10²¹ V/m² where it is small.", "Where the asymmetry is near 1, Vzz's sign and axis say little."]}, "run_times": {"this_property": ["r²SCAN single point with electric field gradients, 2 runs (14 atoms): 17 s (288 k-points) and 29 s (640 k-points) on 16 vCPUs (AMD EPYC)."]}}